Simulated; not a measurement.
{"formula": "CrSbO4", "space_group": "Cmmm", "property": "band gap and magnetic moments under pressure", "method": {"name": "r²SCAN+U (U = 1 eV on Cr), from cells of slightly less and more volume with the shape and atoms relaxed, at 0 K", "program": "dft", "known_error": "In our tests of r²SCAN on nine mostly stiff crystals without moments, the gap's dE/d ln V was on average 1.0 eV from the measured one and its dE/dP 7 meV per GPa, though a soft crystal's error per GPa can be many times that, and those tests say nothing of a magnet's slopes."}, "notes": ["The slopes leave out spin–orbit coupling, which can change them.", "The remaining notes are on the crystal's structure and ground state.", "In our tests on oxides, the gap in r²SCAN with a U missed measured ones by 0.5 eV on average, and was about as often too wide as too narrow.", "r²SCAN+U can choose the wrong magnetic order, or give one to a crystal that really has none."], "values": {"gap_slope_with_pressure_meV_per_GPa": 18.1, "gap_slope_with_log_volume_eV": -3.96, "least_direct_gap_slope_with_log_volume_eV": -3.98, "log_moment_slope_with_log_volume": 0.15, "hydrostatic_bulk_modulus_GPa": 218}, "structure": {"cell": {"a": 6.391, "b": 6.563, "c": 3.09}, "sites": [["Cr", "2a", 0, 0, 0], ["Sb", "2c", 0.5, 0, 0.5], ["O", "4h", 0.1948, 0, 0.5], ["O", "4i", 0, 0.3049, 0]], "relaxed_in": "r²SCAN+U (U = 1 eV on Cr)", "starting_structure": "a calculated one from the Materials Project"}, "ground_state": {"method": "r²SCAN+U", "program": "dft", "energy_above_hull_meV_per_atom": 10, "band_gap_eV": 1.63, "band_gap_with_spin_orbit_eV": 1.63, "magnetic_order": "antiferromagnetic"}, "notes_on_the_results": {"notes": ["With 2% less and more volume (steps of 0.02 in ln V), and the shape and atoms relaxed, in the same magnetic order, the pressure changes by +4.58 and −4.15 GPa, which is a bulk modulus of 218 GPa. Each 1% of volume changes a by 0.34%, b by 0.45% and c by 0.21%.", "The r²SCAN+U gap changes by +80 meV when squeezed and by −78 meV when stretched, so dE/d ln V is −3.96 eV and dE/dP is 18.1 meV per GPa.", "The least direct gap changes by +81 meV when squeezed and by −78 meV when stretched, so its dE/d ln V is −3.98 eV and its dE/dP is 18.2 meV per GPa.", "The integral of the spin density's size, which is 0.52 μB per atom, changes by −0.28% when squeezed and by +0.30% when stretched, so d ln m/d ln V is 0.15.", "The remaining notes are on the crystal's structure and ground state.", "The crystal lies 10 meV per atom above another structure of this formula, one built by analogy with a form of VSbO₄, in space group I4_1md."]}, "run_times": {"this_property": ["r²SCAN+U relaxation in a fixed cell, 7 runs (12 atoms, 288 k-points, spin-polarised): from 12 s (1 step) to 19 s (3 steps) on 16 vCPUs (AMD EPYC), summing to 1.9 min.", "r²SCAN+U single point with band energies, 3 runs (12 atoms, 288 k-points, bands at 69 k-points, spin-polarised): 12 to 14 s each on 16 vCPUs (AMD EPYC), summing to 39 s.", "Together these used 41 vCPU-minutes."]}}